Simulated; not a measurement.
{"formula": "Co2PdTe6", "space_group": "P-31m", "property": "orbital make-up of the electronic states", "method": {"name": "r²SCAN+rVV10, with Löwdin's projections of the states", "program": "our DFT code", "known_error": "In our tests on 61 crystals, our DFT code and VASP agreed within 0.05 eV on a centre and 1 point on a share nine times in ten, but another choice of orbitals often changes a share by 10 to 60% of itself, and typically moves a centre by 0.1 eV, or by 0.3 for an early metal's d and 0.7 for a metal's p."}, "notes": ["Our DFT code projects the states on free atoms' orbitals, made orthogonal by Löwdin's method, and our own script averages over energy, so counts and shares are approximate.", "A shell's centre is the mean energy of the middle 80% of its filled states, over all its element's atoms, and its marks are the means around their 10% and 90% points. Its count includes its share of the bonds, so a formally empty shell has one too.", "Energies are from the Fermi level, and states are counted down to −12 eV, or −17 for Te 5s and Te 5p. A shell may have gaps between its marks, so its centre is a mean and needn't be a level. Weight in a distant band can pull a mark far out, and the centre too.", "Densities of states are of both spins, and are converged to about 5%, except beside narrow peaks and in dips. Those at the Fermi level are averaged over about 0.1 eV, so beside a steep edge they take in its tail.", "The rest of the states lies in shells that aren't named, such as most elements' outer s, or in no orbital, as between the atoms. Most metals' empty p shells aren't projected on, so their neighbours' counts and shares take in part of that weight.", "These states are calculated without spin–orbit coupling, which would split Te 5p."], "structure": {"cell": {"a": 6.702, "c": 5.344}, "sites": [["Co", "2c", "1/3", "2/3", 0], ["Pd", "1a", 0, 0, 0], ["Te", "6k", 0.3501, 0, 0.2464]], "relaxed_in": "r²SCAN+rVV10", "starting_structure": "a calculated one from the Alexandria database"}, "values": {"filled_shells": {"Co 3d": {"electrons_per_atom": 8.0, "centre_eV": -1.69, "lower_mark_eV": -3.5, "upper_mark_eV": -0.7}, "Pd 4d": {"electrons_per_atom": 9.1, "centre_eV": -3.78, "lower_mark_eV": -5.4, "upper_mark_eV": -2.1}, "Te 5s": {"electrons_per_atom": 1.9, "centre_eV": -11.58, "lower_mark_eV": -13.0, "upper_mark_eV": -7.3}, "Te 5p": {"electrons_per_atom": 4.1, "centre_eV": -3.38, "lower_mark_eV": -5.9, "upper_mark_eV": -0.8}}, "states_at_the_fermi_level_per_eV_per_atom": 0.45, "mean_states_per_eV_per_atom_in_ranges_from_the_fermi_level": {"−1.5 to 0 eV": 1.07, "−0.3 to 0 eV": 0.53, "0 to 0.3 eV": 0.34, "0 to 1.5 eV": 0.46}, "shares_at_the_fermi_level_percent": {"Te 5p": 68, "Co 3d": 23, "Pd 4d": 3, "Te 5s": 2, "the rest": 4}, "states_at_the_fermi_level_per_eV_per_atom_of_its_element": {"Co 3d": 0.47, "Pd 4d": 0.13, "Te 5s": 0.014, "Te 5p": 0.45}}, "ground_state": {"method": "r²SCAN+rVV10", "program": "our DFT code", "energy_above_hull_meV_per_atom": 7, "magnetic_order": "none"}, "repeats": [{"of": "the analysis of the shells", "report": ["Our own script projected VASP's r²SCAN+rVV10 states of our DFT code's structure on free atoms' orbitals, made orthogonal by Löwdin's method, so counts and shares are approximate.", "Filled states per atom, of the shells that this analysis covers, with their centre, and in brackets their mean energies around the 10% and the 90% mark: Co 3d, 8.0 electrons at −1.70 eV (−3.53 to −0.74); Pd 4d, 9.2 electrons at −3.78 eV (−5.39 to −2.14); Te 5s, 1.9 electrons at −11.60 eV (−13.01 to −7.40); Te 5p, 4.1 electrons at −3.39 eV (−5.88 to −0.80).", "Energies are from the Fermi level, and states are counted down to −12 eV, or −17 for Te 5s and Te 5p. A shell may have gaps between its marks, and a little weight in a distant band can pull either one far out."]}, {"of": "the analysis of the Fermi level", "report": ["Our own script projected VASP's r²SCAN+rVV10 states of our DFT code's structure on free atoms' orbitals, made orthogonal by Löwdin's method, so counts and shares are approximate.", "States at the Fermi level, per eV and per atom of each element: Co 3d 0.489, Pd 4d 0.136, Te 5s 0.015 and Te 5p 0.474. So the states there are 23% Co 3d, 3% Pd 4d, 2% Te 5s, 68% Te 5p and 4% in other orbitals.", "All the states, of both spins, per eV and atom: 0.468 at the Fermi level. Below it they average 0.532 over 0.3 eV and 1.068 over 1.5 eV, and above it 0.339 and 0.458.", "Within 1.5 eV of the Fermi level, and averaged over about 0.1 eV, that density is highest (2.01) at −1.30 eV, and stays above half of that from −1.58 to −0.78 eV, which reaches beyond those 1.5 eV. It is lowest (0.28) at +0.65 eV."]}], "notes_on_the_results": {"notes": ["Within 1.5 eV of the Fermi level the density of states, per eV and atom and averaged over about 0.1 eV, is highest (2.01) at −1.30 eV. It stays above half of that from −1.58 to −0.78 eV, which reaches beyond those 1.5 eV. Within 1.5 eV of the Fermi level it is lowest (0.27) at +0.65 eV."]}, "run_times": {"this_property": ["Our DFT code, r²SCAN+rVV10 single point with density of states (9 atoms, 252 k-points, 12×12×12 k-mesh for the density of states): 25 s on 16 vCPUs (AMD EPYC)."]}}